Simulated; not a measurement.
{"property": "adsorption energy", "adsorbate": "WF6", "adsorbate_name": "tungsten hexafluoride", "adsorbate_formula": "F6W", "surface": "bare θ-TaN(0001), ending in Ta", "series": ["Adsorption of compounds of W on bare θ-TaN(0001), ending in Ta, changing the ligands", "Adsorption of the compounds MF6 on bare θ-TaN(0001), ending in Ta, changing the central atom M", "Adsorption of WF6 on the bare close-packed faces of TiN, TaN and WC, changing the compound"], "definition": "The energy of the slab with one adsorbate, less those of the relaxed clean slab and the free adsorbate, so that a negative one means binding. It has no zero-point, thermal or spin–orbit term.", "method": "Plane-wave PAW DFT, with a dipole correction and Gaussian smearing of 0.2 eV, extrapolated to none. r²SCAN+rVV10 relaxed the slabs at a cutoff of 570 eV with a shifted 2×2 mesh, and their energies are single points with a shifted 3×3 mesh. rev-vdW-DF2 and vdW-DF2 each relaxed the lowest structure and its references again, with no search of its own (so a looser form may be lower in it) and with the slab scaled to its own lattice, at 510 eV (570 for vdW-DF2). The free adsorbate is in a box, at Γ with 0.01 eV of smearing. The DFT code's cutoffs are the middle of a smooth edge, and its single points have its search for lower electronic states. The slab's runs have no spin, and that with the adsorbate was tested for a magnetic state.", "slab": "The slab was cut from the bulk crystal, with 7 atomic layers, and Ta outermost on both sides. The lowest 3 are held at the bulk's places. Its cell has 48 Ta and 36 N, and one adsorbate on one side, which is 1.12 per nm².", "search": "The learned potential PET-MAD with D3 and another learned potential proposed poses from 240 starts and 48 further moves. DFT took a few steps in 13 trials, and went on to relax 6. The search was for the whole molecule, and didn't look for its reactions, whose products may lie much lower. Starts were put in contact, so a barrier may lie between the gas and a structure here.", "known_errors": "Against 5 measured energies of small molecules on RuO₂, IrO₂ and TiN, r²SCAN+rVV10 failed our check. It missed them by 0.47 eV on average (41% of their mean), mostly binding too strongly. The other methods' errors in the energies were 31% in rev-vdW-DF2, 17% in vdW-DF2 and 36% in RPBE. None of those adsorbates had F or W. Against the RPA on its own structures, on Cu, Ru, Mo and TiN, r²SCAN+rVV10 bound molecules more strongly by 0.42 eV on average (44%, in 38 cases), and atoms and radicals by 0.45 eV (12%, in 17). rev-vdW-DF2 did so by 21% and 13%. In 70 random cases, two searches that were at least as thorough as this one differed by over 0.05 eV in five (by up to 1.2 eV, or about 50%), and in a sixth only one of them found a minimum with the molecule whole. So a lower structure is missed in a few per cent or more. In 25 cases, 1.3 to 2 times the area moved the energy by 0.02 eV on average (1%), and 0.19 at most. On ten metallic faces two more held layers moved CO's and O's energies by 0.06 eV on average (2%), and by 0.13 at most.", "notes": ["θ-TaN has the structure of WC, and isn't the usual hexagonal phase, ε. Barrier films are mostly cubic or amorphous.", "The energies here count from a higher, metastable form."], "adsorption_energy_eV": {"r²SCAN+rVV10": -3.0, "rev-vdW-DF2": -2.49, "vdW-DF2": -2.36}, "agreement": "The 3 functionals agree on the sign. They span 0.64 eV, or 21% of r²SCAN+rVV10's value.", "lower_product_from_another_start": {"about": "So in r²SCAN+rVV10 the whole adsorbate is at best metastable. The barrier to this wasn't calculated and may be high, and other products may lie lower.", "binding": "It is split into F4W (bonded to the surface's Ta) and 2 × F (bonded to the surface's Ta). Within the adsorbate 2 W–F bonds opened.", "energy_from_the_same_zero_eV": {"r²SCAN+rVV10": -6.81, "rev-vdW-DF2": -5.87, "vdW-DF2": -5.69}}, "log10_of_the_desorption_rate_per_s": {"about": "Only an estimate, which takes the binding energy for the barrier. Its prefactor of 1e16 per second is assumed, and could be off by two or three powers of ten. Each 0.1 eV of error in the energy is about another, and r²SCAN+rVV10 mostly binds too strongly, so the true rate is probably higher, and may lie outside the range. A reaction may come first.", "150 °C": {"r²SCAN+rVV10": -20, "range_over_the_functionals": [-20, -12]}, "300 °C": {"r²SCAN+rVV10": -10, "range_over_the_functionals": [-10, -5]}}, "in_r²SCAN+rVV10": {"geometry": {"about": "A bond here is a distance within 0.4 Å of the sum of two covalent radii, or 0.3 Å with H.", "binding": "3 of its F are each bonded to 1 Ta of the surface.", "bonds_to_the_surface": {"adsorbate F (which had bonds to 1 W) to surface Ta (which had 3 N among its neighbours)": {"ang": [2.05, 2.05, 2.06], "bond_index_ICOBI": [0.43, 0.43, 0.41]}}, "height_of_its_lowest_F_over_the_outermost_Ta_ang": 2.05, "its_most_changed_bonds_free_and_adsorbed_ang": {"W–F": [[1.838, 2.059], [1.838, 2.058], [1.838, 2.052], [1.838, 1.873]]}, "largest_move_in_the_slab_but_for_H_ang": {"Ta": 0.11}, "shortest_distance_to_its_periodic_images_ang": 6.77}, "parts_of_the_energy_eV": {"straining_the_slab": 0.29, "straining_the_adsorbate": 3.49, "joining_the_two_in_those_shapes": -6.78}, "rVV10's_term_within_the_whole_eV": -0.5, "bader_charges_e": {"net_on_the_adsorbate's_atoms": -1.53, "at_its_closest_bonds_before_and_after": {"adsorbate F (which had bonds to 1 W)": [-0.58, -0.73], "surface Ta (which had 3 N among its neighbours)": [0.79, 1.1]}}, "dipole_of_the_free_adsorbate_debye": 0.0, "work_function_clean_and_covered_eV": [5.23, 5.85], "d_band_centre_of_the_clean_site_from_the_fermi_level_eV": {"Ta": 1.42}, "other_relaxed_structures": [{"binding": "2 of its F are each bonded to 1 Ta of the surface; 1 of its F is bonded to 2 Ta of the surface.", "closest_bonds": ["adsorbate F (which had bonds to 1 W) to surface Ta (which had 3 N among its neighbours), 2.06 Å", "adsorbate F (which had bonds to 1 W) to surface Ta (which had 3 N among its neighbours), 2.07 Å"], "energy_from_the_same_zero_eV": -2.95}, {"binding": "3 of its F are each bonded to 1 Ta of the surface.", "closest_bonds": ["adsorbate F (which had bonds to 1 W) to surface Ta (which had 3 N among its neighbours), 2.01 Å", "adsorbate F (which had bonds to 1 W) to surface Ta (which had 3 N among its neighbours), 2.01 Å"], "energy_from_the_same_zero_eV": -2.93}], "structure": {"about": "In Å, from the slab's nearest atom, with z along the outward normal.", "cell_ang": [[10.15, 0.0, 0.0], [-5.075, 8.79, 0.0], [0.0, 0.0, 30.0]], "adsorbate": ["W 1.16 1.52 2.58", "F 3.13 1.50 1.96", "F -0.05 1.52 4.01", "F -0.32 2.82 2.02", "F 1.91 3.00 3.37", "F -0.32 0.21 2.01", "F 1.89 0.01 3.35"], "nearest_atoms_of_the_slab": ["Ta 0.00 0.00 0.00", "Ta 0.00 3.02 0.00", "Ta 2.61 1.52 -0.03", "Ta 5.12 0.02 -0.11", "Ta 5.12 2.99 -0.11", "Ta -2.56 1.51 -0.12", "Ta -2.56 -1.44 -0.12", "Ta -2.56 4.47 -0.12", "Ta 2.56 -1.44 -0.11", "Ta 2.56 4.46 -0.12", "Ta 0.00 5.92 -0.11", "Ta 0.00 -2.90 -0.11", "N -1.67 0.04 -1.56", "N -1.67 2.99 -1.56", "N 3.40 0.04 -1.57", "N 3.40 2.98 -1.57"]}}, "as_the_other_functionals_relaxed_it": {"rev-vdW-DF2": {"lattice_longer_by_percent": 0.3, "bond_from_its_F_to_Ta_ang": 2.06}, "vdW-DF2": {"lattice_longer_by_percent": 2.7, "bond_from_its_F_to_Ta_ang": 2.09}}, "orbital_levels_from_the_vacuum_eV": {"about": "An empty level within 1.2 eV of the vacuum is left out.", "r²SCAN+rVV10": {"free_adsorbate": {"highest_filled": -11.17, "lowest_empty": -5.23}}}, "runs_below": "They are those on the slab with its adsorbate, and any that ran out of memory. The references' had like inputs, and are left out with their warnings. The first steps were stopped after six on purpose, which the DFT code can call a failure.", "run_times": ["relaxations with a learned potential, and not DFT (91 atoms): 29 s on one shared H100.", "search for poses with the learned potential PET-MAD-S 1.6.0 and D3 (91 atoms): 655 s on 16 vCPUs (Intel Xeon).", "r²SCAN+rVV10 first steps from several poses in the DFT code, 4 runs (91 atoms): 466 to 1,084 s each on 8 vCPUs (AMD EPYC).", "r²SCAN+rVV10 relaxation, 2 runs (91 atoms): 187 to 409 s each on 8 vCPUs (AMD EPYC).", "r²SCAN+rVV10 single point (91 atoms): 9,572 s on 16 vCPUs (Intel Xeon).", "r²SCAN+rVV10 single point, 4 runs (91 atoms): 546 to 654 s each on 8 vCPUs (AMD EPYC).", "run in the DFT code that needed more memory: 762 s on 8 vCPUs (AMD EPYC).", "rev-vdW-DF2 relaxation, 2 runs (91 atoms): 371 to 403 s each on 8 vCPUs (Intel Xeon).", "rev-vdW-DF2 single point, 2 runs (91 atoms): 191 to 203 s each on 8 vCPUs (Intel Xeon).", "vdW-DF2 relaxation, 2 runs (91 atoms): 451 to 479 s each on 8 vCPUs (Intel Xeon).", "vdW-DF2 single point, 2 runs (91 atoms): 246 to 250 s each on 8 vCPUs (AMD EPYC, Intel Xeon)."]}